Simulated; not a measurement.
{"formula": "MnTi4(PO4)6", "space_group": "R-3", "property": "phonon spectrum", "method": {"name": "harmonic phonons by finite displacements in r²SCAN+U", "program": "The DFT code for the forces and phonopy 4.13 for the interpolation, with our own scripts for the force constants and sums", "known_error": "In our tests of r²SCAN on magnetic insulators, mostly with a U, the highest optical frequency at Γ, without any longitudinal shift, was typically 1% from the measured one and at worst 35% (17 crystals), and the entropy, which lacks the spins' part, up to 22% too low (4)."}, "notes": ["The force constants are from frozen waves at 4 distinct wavevectors, on a superlattice that is at least 17 Å across.", "The LO–TO splitting is from Born charges and ε∞ found by perturbation theory with PBEsol+U, on the crystal as relaxed in PBEsol+U, with a U of 3.9 eV on Mn, so the longitudinal modes and the highest frequency are less sure than the rest.", "The optical frequencies at Γ are without the shift of the longitudinal modes.", "The sums over the modes are given whether or not the crystal survives to each temperature, and leave out anharmonicity, thermal expansion and the spins' part.", "An instability between the calculated wavevectors could be missed, as could a weak one to a uniform strain.", "The Debye temperature is that of a Debye spectrum with the same mean frequency, and can lie far from the usual one, which rests on the sound waves.", "The dispersion's lines are in the reciprocal axes of the conventional cell, and run from Γ up to the wave that doubles the primitive cell. A point with * is interpolated, which is least sure for the lowest branches, and can make a real mode imaginary. At ζ = 0 the longitudinal modes have their shift for that direction. Only the lowest and the highest modes are listed, and … stands for the rest.", "Wavevectors q are in the reciprocal axes of the conventional cell.", "The remaining notes are on the crystal's structure and ground state.", "In our tests on oxides of divalent Mn or Ni, the gap in r²SCAN with a U was mostly too narrow, by up to 1.8 eV.", "r²SCAN+U can choose the wrong magnetic order, or give one to a crystal that really has none."], "caution": "The crystal's structure or ground state is in some doubt; see the notes after the results.", "values": {"has_imaginary_modes": false, "highest_frequency_cm-1": 1280, "optical_frequencies_at_gamma_cm-1": [71, 75, 75, 100, 100, 110, 110, 144, 148, 148, 153, 160, 169, 169, 181, 184, 186, 186, 199, 206, 206, 214, 225, 225, 244, 244, 257, 259, 259, 266, 269, 269, 283, 283, 288, 292, 311, 319, 319, 340, 348, 348, 354, 354, 363, 363, 366, 366, 370, 378, 425, 425, 435, 435, 435, 439, 440, 449, 449, 472, 533, 533, 534, 534, 555, 559, 576, 586, 586, 597, 597, 599, 628, 646, 646, 664, 664, 686, 949, 949, 951, 951, 973, 973, 974, 974, 1000, 1006, 1048, 1048, 1048, 1048, 1067, 1069, 1082, 1082, 1082, 1083, 1083, 1161, 1217, 1259], "highest_longitudinal_frequency_at_gamma_cm-1": 1275, "frequencies_at_zone_boundary_cm-1": {"q = (1/2, 0, 1/2)": [54, 59, 73, 84, 88, 96, 105, 107, 108, 118, 123, 124, 133, 149, 161, 162, 174, 179, 181, 199, 199, 204, 210, 211, 218, 220, 225, 237, 240, 241, 256, 265, 269, 274, 276, 285, 289, 296, 297, 298, 311, 328, 334, 342, 343, 354, 357, 362, 366, 368, 372, 395, 405, 421, 425, 435, 437, 440, 442, 449, 452, 458, 463, 538, 540, 549, 549, 556, 560, 582, 582, 591, 592, 601, 602, 644, 644, 653, 658, 667, 675, 948, 950, 961, 963, 966, 976, 985, 988, 1003, 1005, 1047, 1048, 1059, 1060, 1064, 1072, 1074, 1077, 1088, 1091, 1158, 1196, 1247, 1247], "q = (0, 0, 3/2)": [76, 76, 76, 77, 77, 104, 108, 108, 112, 112, 123, 123, 128, 137, 156, 156, 172, 182, 190, 194, 194, 218, 220, 220, 222, 235, 237, 237, 244, 244, 253, 253, 260, 270, 270, 272, 272, 292, 302, 306, 318, 318, 328, 335, 335, 356, 356, 357, 357, 388, 388, 398, 398, 415, 416, 437, 437, 438, 438, 440, 440, 467, 498, 540, 540, 546, 546, 557, 566, 585, 589, 595, 595, 601, 601, 647, 647, 656, 656, 668, 673, 946, 946, 952, 952, 968, 968, 980, 980, 993, 1045, 1045, 1052, 1052, 1052, 1064, 1075, 1080, 1080, 1085, 1085, 1156, 1184, 1217, 1280], "q = (0, 1/2, 1)": [77, 78, 80, 87, 88, 92, 95, 101, 101, 118, 126, 127, 130, 136, 139, 150, 157, 164, 173, 182, 199, 201, 206, 218, 220, 231, 236, 238, 250, 250, 262, 265, 272, 277, 282, 288, 295, 297, 298, 305, 319, 330, 330, 341, 342, 350, 358, 362, 366, 367, 378, 386, 394, 408, 416, 428, 433, 440, 443, 443, 445, 470, 475, 532, 536, 546, 551, 553, 557, 582, 588, 589, 594, 594, 602, 640, 648, 656, 657, 671, 674, 946, 950, 960, 964, 966, 968, 985, 990, 1002, 1008, 1048, 1048, 1055, 1057, 1068, 1075, 1079, 1080, 1085, 1086, 1149, 1194, 1232, 1265]}, "dispersion_cm-1": {"(ζ, 0, 0)": {"ζ = 0": [0, 0, 0, 71, 75, 75, 100, 101, 110, 112, 144, 148, 148, 153, 160, 169, 169, 181, 184, 186, "…", 1083, 1083, 1161, 1207, 1217, 1259], "ζ = 3/4*": [68, 72, 77, 83, 89, 92, 98, 102, 106, 115, 117, 132, 141, 146, 155, "…", 1088, 1149, 1196, 1221, 1272], "ζ = 3/2": [77, 78, 80, 87, 88, 92, 95, 101, 101, 118, 126, 127, 130, 136, 139, 149, "…", 1086, 1149, 1194, 1232, 1265]}, "(ζ, ζ, 0)": {"ζ = 0": [0, 0, 0, 71, 75, 75, 100, 101, 110, 112, 144, 148, 148, 153, 160, 169, 169, 181, 184, 186, "…", 1083, 1083, 1161, 1207, 1217, 1259], "ζ = 1/3*": [53, 69, 71, 78, 82, 91, 97, 101, 109, 116, 122, 132, 138, 141, 150, "…", 1090, 1157, 1194, 1239, 1256], "ζ = 1/2": [77, 78, 80, 87, 88, 92, 95, 101, 101, 118, 126, 127, 130, 136, 139, 149, "…", 1086, 1149, 1194, 1232, 1265]}, "(0, 0, ζ)": {"ζ = 0": [0, 0, 0, 71, 75, 75, 100, 100, 110, 110, 145, 148, 148, 153, 161, 169, 169, 181, 184, 186, 186, 199, 206, 206, "…", 1083, 1083, 1112, 1201, 1217, 1275], "ζ = 3/4*": [47, 47, 66, 81, 81, 82, 98, 98, 109, 109, 136, 143, 143, 143, 161, 165, 165, 181, 185, 185, 188, 204, "…", 1085, 1085, 1129, 1203, 1212, 1278], "ζ = 3/2": [76, 76, 76, 77, 77, 104, 108, 108, 112, 112, 123, 123, 128, 137, 156, 156, 172, 182, 190, 194, 194, 218, "…", 1085, 1085, 1156, 1184, 1217, 1280]}}, "density_of_states": {"bin_width_cm-1": 100, "percent_of_modes": [7, 13, 17, 13, 10, 10, 7, 0, 0, 8, 11, 2, 2]}, "mean_frequency_cm-1": 501, "mean_frequency_by_element_cm-1": {"Mn": 150, "Ti": 334, "P": 645, "O": 507}, "debye_temperature_of_the_mean_frequency_K": 960, "widest_gap_cm-1": 260, "branch_groups": [{"branches": 63, "range_cm-1": [0, 498], "kinetic_energy_percent": {"O": 70, "Ti": 16}}, {"branches": 6, "range_cm-1": [530, 566], "kinetic_energy_percent": {"O": 61, "P": 34}}, {"branches": 6, "range_cm-1": [576, 606], "kinetic_energy_percent": {"O": 53, "P": 33, "Ti": 14}}, {"branches": 6, "range_cm-1": [628, 686], "kinetic_energy_percent": {"O": 62, "P": 29}}, {"branches": 20, "range_cm-1": [946, 1091], "kinetic_energy_percent": {"O": 72, "P": 27}}, {"branches": 1, "range_cm-1": [1112, 1162], "kinetic_energy_percent": {"O": 68, "P": 31}}, {"branches": 3, "range_cm-1": [1184, 1280], "kinetic_energy_percent": {"O": 67, "P": 33}}], "zero_point_energy_meV_per_atom": 93.1, "vibrational_free_energy_meV_per_atom": {"50 K": 93, "100 K": 92, "200 K": 85, "298 K": 71, "600 K": 0, "1000 K": -146}, "vibrational_entropy_J_per_K_mol_atoms": {"50 K": 1.0, "100 K": 3.8, "200 K": 10.1, "298 K": 15.7, "600 K": 29.0, "1000 K": 40.5}, "isochoric_heat_capacity_J_per_K_mol_atoms": {"50 K": 2.2, "100 K": 6.2, "200 K": 12.3, "298 K": 16.1, "600 K": 21.4, "1000 K": 23.5}, "isochoric_specific_heat_at_298_K_J_per_g_K": 0.689, "mean_on_site_force_constant_N_per_m": {"Mn": 98, "Ti": 404, "P": 985, "O": 353}, "rms_displacement_along_one_axis_at_298_K_Å": {"Mn": 0.103, "Ti": 0.067, "P": 0.068, "O": 0.104}, "rms_displacement_along_one_axis_at_0_K_Å": {"Mn": 0.05, "Ti": 0.039, "P": 0.039, "O": 0.061}, "rms_displacement_by_axis_at_298_K_Å": {"Mn": {"c": 0.071, "perpendicular to c": 0.116}, "Ti": {"c": 0.066, "perpendicular to c": 0.068}, "P": {"c": 0.074, "perpendicular to c": 0.064}, "O": {"c": 0.104, "perpendicular to c": 0.104}}}, "structure": {"cell": {"a": 8.574, "c": 21.021}, "sites": [["Mn", "3a", 0, 0, 0], ["Ti", "6c", 0, 0, 0.1468], ["Ti", "6c", 0, 0, 0.3658], ["P", "18f", 0.0063, 0.2906, 0.7469], ["O", "18f", 0.0078, 0.1905, 0.8077], ["O", "18f", 0.0217, 0.1963, 0.6884], ["O", "18f", 0.0202, 0.8373, 0.9202], ["O", "18f", 0.0322, 0.2, 0.4158]], "relaxed_in": "r²SCAN+U (U = 1.7 eV on Mn and 1.4 eV on Ti)", "starting_structure": "a calculated one from the Materials Project"}, "ground_state": {"method": "r²SCAN+U", "program": "dft", "energy_above_hull_meV_per_atom": 0, "magnetic_order": "ferromagnetic", "kind_of_order_is_decided_in_this_method": false}, "notes_on_the_results": {"notes": ["The zone's boundary is listed only where a wave doubles the cell. The softest mode there has 60% of its kinetic energy on O, 16% on P and 15% on Ti. O moves furthest.", "The forces are those of its calculated ferromagnetic order at 0 K.", "The remaining notes are on the crystal's structure and ground state.", "The magnetic order is undecided, since the lowest states are too close to rank with confidence. The spins lie 8.6 Å or more apart and hardly couple, so they would be paramagnetic at all but the lowest temperatures.", "The gap depends on the order: in r²SCAN+U and on the same k-points, another state, with opposed spins and no net moment, has a gap that is 0.08 eV wider."]}, "run_times": {"this_property": ["r²SCAN+U single point, 164 runs (spin-polarised): from 25 s (35 atoms, 4×4×4 k-mesh) to 8.5 min (70 atoms, 32 k-points) on 16 vCPUs, summing to 5.9 h.", "PBEsol+U single point (35 atoms, 3×3×3 k-mesh, spin-polarised): 11 s on 4 vCPUs (AMD EPYC).", "PBEsol+U single point (35 atoms, 98 k-points, spin-polarised): 20 s on 16 vCPUs (AMD EPYC).", "PBEsol+U relaxation (35 atoms, 3×3×3 k-mesh, spin-polarised, 6 steps): 18 s on 16 vCPUs (AMD EPYC).", "PBEsol+U single point with band energies, 2 runs (35 atoms, 98 k-points, spin-polarised): 18 s (bands at 11 k-points) and 33 s (bands at 45 k-points) on 16 vCPUs (AMD EPYC).", "PBEsol+U DFPT permittivity and Born charges with their ground state (35 atoms, 50 k-points, 144-point k-mesh for the field's response in a reduced basis, spin-polarised): 8.7 min on 16 vCPUs (AMD EPYC).", "phonopy, phonon spectrum and thermal properties from given force constants (35 atoms): 51 s on 4 vCPUs (Intel Xeon).", "phonopy, phonon density of states from given force constants (35 atoms): 19 s on 4 vCPUs (Intel Xeon).", "phonopy, phonon dispersion from given force constants (35 atoms): 2 s on 4 vCPUs (Intel Xeon).", "Together these used 97 vCPU-hours."]}}